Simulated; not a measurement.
{"formula": "Mg2HgCdS4", "space_group": "I-42m", "property": "point defect", "of": {"defect": "Li on Hg's site"}, "method": {"name": "r²SCAN supercell at one k-point, searched from several starting structures in PBEsol, corrected for its size, and set against HSE06's band edges", "program": "VASP 6.6.1, with our DFT code for the band edges and the permittivity, and pydefect 0.10.1 for the correction", "known_error": "Twenty-four acceptors' levels were 0.26 eV from measured ones on average, and mostly too deep, and localised holes were up to 0.8 eV too deep; formation energies were 0.5 eV off for Schottky and Frenkel pairs, nearly all in halides, and a like calculation of neutral oxygen vacancies was 0.8 eV off."}, "notes": ["Charges from +1 to −1 were calculated, in a supercell of 48 atoms whose images lie 10.8 Å apart. There, at one mean-value k-point, away from Γ, VASP relaxed ten defect structures with PBEsol, and then, with r²SCAN, the best at each charge that the defect held. A relaxation stops, often at its first step in the second functional, once it is predicted to gain under 4 meV more in the first or 8 meV in the second, and that gain is counted. One that runs out of steps may have up to 50 meV left. The size correction (after Kumagai and Oba) uses a static permittivity of 8.8 to 9.6 by axis.", "The remaining notes are on the crystal's structure and ground state.", "The gap in r²SCAN is typically 20 to 30% too narrow, by our tests."], "caution": "Some of these results are doubtful; see the notes after them.", "values": {"host_band_gap_eV": 2.58, "stable_charges": [1, 0, -1], "transition_levels": [{"charges": "+1/0", "above_valence_band_eV": null, "below_conduction_band_eV": null}, {"charges": "0/-1", "above_valence_band_eV": 0.59, "below_conduction_band_eV": 1.99, "kind": "hole localised at the defect"}], "formation_energy_with_fermi_level_at_valence_band_top_eV": {"+1": 0.81, "0": 1.09, "-1": 1.68}, "formation_energy_with_fermi_level_in_mid_gap_eV": 0.39, "growth_for_these_energies": {"favours_the_defect": "most", "chemical_potentials_from_elements_at_0_K_eV": {"Li": -2.27, "Hg": -0.48}, "in_equilibrium_with": ["the phases into which the crystal would decompose, in its place", "elemental S", "solid HgS from the Materials Project", "solid Li₂S from the Materials Project"]}, "unpaired_electrons": {"+1": 0, "0": 1, "-1": 0}, "capture_of_a_carrier": {"charge_before": 0, "captures": "electron", "zero_phonon_line_eV": 1.99, "relaxation_energy_eV": 0.83, "mean_phonon_energy_meV": 26, "huang_rhys_factor": 32.2, "classical_barrier_to_nonradiative_capture_eV": 0.41, "emission_peak_if_radiative_eV": 1.16, "emission_width_at_300_K_eV": 0.51}}, "structure": {"cell": {"a": 5.799, "c": 11.475}, "sites": [["Mg", "4d", 0, 0.5, 0.25], ["Hg", "2a", 0, 0, 0], ["Cd", "2b", 0, 0, 0.5], ["S", "8i", 0.2479, 0.2479, 0.3673]], "relaxed_in": "r²SCAN", "starting_structure": "a calculated one from the Alexandria database"}, "ground_state": {"method": "r²SCAN", "program": "our DFT code", "energy_above_hull_meV_per_atom": 27, "magnetic_order": "none"}, "notes_on_the_results": {"notes": ["Aligned by the mean electrostatic potential, HSE06's valence-band top lies 0.40 eV below r²SCAN's, and its conduction-band bottom 0.16 eV above r²SCAN's, whose gap is 2.02 eV with the supercell's settings. These values leave out spin–orbit coupling, which hardly changes the ground state's gap. Unless it is said below, a deep level stays put while those edges move, so its depth changes by that edge's shift.", "The level (+1/0) isn't settled, since if the localised hole comes out too deep, it comes out too near the valence band. The crossing (+1/−1) doesn't depend on that, and lies 0.44 eV above the valence-band top. At the level (0/−1) the hole is localised on a single S (one with 1 Cd, 1 Li and 2 Mg neighbours). Its energy is taken from the orbital that it empties, in the distorted cell with that orbital filled, since r²SCAN would spread it out, and moves with the valence-band top from r²SCAN to HSE06.", "At a charge of −1, it has 4 S at 2.48 Å, where Hg had 4 S at 2.57 Å. At a charge of +1, it has 4 S at 2.34 to 2.47 Å, where Hg had 4 S at 2.57 Å, and lies 0.5 Å off the site, and 2 S atoms have moved 1.0 to 1.1 Å off their sites, and two S have formed a bond of 2.12 Å. At a charge of 0 the defect has the localised hole. 75% of its orbital is on one S. The S's 2 bonds to Mg, of 2.41 Å, lengthen by 0.09 Å, its bond to Li, of 2.48 Å, lengthens by 0.81 Å, and its bond to Cd, of 2.51 Å, lengthens by 0.11 Å. The S moves 0.43 Å relative to those neighbours.", "These energies put the crystal 27 meV per atom above its competing phases of other formulas, which is within the functional's error, so it is taken as level with them, which narrows the chemical potentials' range or fixes them.", "At a charge of 0 the defect can capture an electron from the conduction-band bottom, which frees 1.99 eV. The atoms then move, by 3.9 amu^½ Å in mass-weighted distance, and give 0.83 eV to phonons, so the emission peaks at 1.16 eV. Of that relaxation, 0.18 eV is the correction for the cell's size, mostly for the ions' polarisation beyond it. The motion and its forces are only those within the cell. By the forces that set off that motion, the phonons' mean energy is 26 meV, and so the Huang–Rhys factor is 32. That makes the band 0.34 eV wide at half its height in the cold, and 0.51 eV at 300 K. The two states' parabolas cross 0.41 eV up, which is the classical barrier to capture without light. Any error in HSE06's gap passes into these energies. Stiff modes rule the phonons' mean energy, so the Huang–Rhys factor is a lower bound. In our tests in GaN, this method's emission peaks were 0.15 to 0.9 eV too low.", "These numbers aren't settled, and are only for information. Counted from the valence-band top, the runs put the level (+1/0) at 0.28 eV.", "With the Fermi level less than 0.90 eV below the conduction-band bottom its energy is below zero, so it would form until it had pushed the Fermi level back.", "The charge 0 is stable by only 0.16 eV, which is within this method's error, so it may not be stable at all. This Li has no valence electron left to give once the defect's charge is −1, so at +1 the further holes are on the host's atoms. Only the nearest neighbours are listed, so longer bonds may be left out. HSE06 often makes so wide a gap too narrow, by a few tenths of an eV or, in the widest, by over 2 eV, so levels may lie further from one edge or both than is given, and one just inside the true gap may be missed. The edges' error also passes into the formation energies of charged states, and of those with a shallow or localised carrier."]}, "run_times": {"this_property": ["Our DFT code, r²SCAN single point (8 atoms, 75 k-points): 7 s on 4 vCPUs (AMD EPYC).", "Our DFT code, HSE06 single point with band energies (8 atoms, 75 k-points, bands at 1 k-point): 42 s on 16 vCPUs (AMD EPYC).", "Our DFT code, r²SCAN single point with band energies (8 atoms, 5×5×5 k-mesh, bands at 4 k-points): 7 s on 4 vCPUs (AMD EPYC).", "Our DFT code, r²SCAN DFPT Γ-point phonons, permittivity and Born charges with their ground state (8 atoms, 75 k-points, further k-points of its own for the field's response): 22 s on 16 vCPUs (AMD EPYC).", "pydefect, finite-size charge corrections, 13 runs: 2 to 4 s each on 4 vCPUs (AMD EPYC), summing to 50 s.", "Its runs, timed or not, include those on the perfect crystal, and any on an element, but not those behind its hull of competing phases."]}}